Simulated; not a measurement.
{"series": "Gases in porous organosilicate glass (SiCOH) with two methyl groups to three Si", "what_changes": "the gas", "about": "These values are gathered from the members' own records, and the series may have further members that aren't given here. A pair of members is compared in the methods that have both. The methods disagree on it if two put it in opposite orders, each by more than any stated margin, and it's otherwise too close to tell if one is within that margin. Signs are counted likewise. A percentage is null where the mean size is within the margin. Agreement between methods doesn't show that they're right.", "quantities": [{"quantity": "the energy of solution at the lowest site, above the free gas, in eV", "methods_and_checks": ["Plane-wave PAW DFT in VASP 6.6.1, at Γ, as medians over up to five periodic amorphous cells of about 100 to 150 atoms, each with one whole, neutral molecule or atom of the gas. The cells were quenched by a learned potential, or built by bond switching with an assumed chemistry, and then relaxed by DFT. A learned potential proposed the sites and paths, with N₂ standing in for O₂ and NO, and r²SCAN+rVV10 converged those that decide. The other methods are single points at its structures, and r²SCAN alone lacks long-range dispersion. There is no zero-point or thermal term. Only the whole gas is followed. One that reacts with a film may be held more tightly, or pass through in another form, which these values leave out. r²SCAN+rVV10's medians, with zero-point energy, were compared with measurements by marks that were set beforehand. For He, Ne, H₂, O₂, Ar and N₂ in plain, melt-quenched amorphous SiO₂ they're 0.07 eV from silica glass's heats of solution on average, and five bind too strongly. That passes the mark of 0.1 eV, but is 64% of their mean size, so it shows little more than that they're small. SiO₂ of ordinary density that was built by bond switching does the same. No other member was checked."], "members": [{"member": "He", "note": "In 5 of 5 cells, r²SCAN+rVV10 gives -0.03, -0.02, -0.03, -0.02 and -0.03.", "r²SCAN+rVV10": -0.03, "rev-vdW-DF2": -0.04, "PBE0-D3(BJ)": -0.04, "r²SCAN": 0.0}, {"member": "Ne", "note": "In 5 of 5 cells, r²SCAN+rVV10 gives -0.14, -0.10, -0.12, -0.10 and -0.11.", "r²SCAN+rVV10": -0.11, "rev-vdW-DF2": -0.08, "PBE0-D3(BJ)": -0.07, "r²SCAN": -0.05}, {"member": "Ar", "note": "In 5 of 5 cells, r²SCAN+rVV10 gives -0.19, -0.20, -0.17, -0.18 and -0.20.", "r²SCAN+rVV10": -0.19, "rev-vdW-DF2": -0.19, "PBE0-D3(BJ)": -0.18, "r²SCAN": -0.06}, {"member": "Kr", "note": "In 5 of 5 cells, r²SCAN+rVV10 gives -0.22, -0.24, -0.20, -0.22 and -0.24.", "r²SCAN+rVV10": -0.22, "rev-vdW-DF2": -0.23, "PBE0-D3(BJ)": -0.23, "r²SCAN": -0.07}, {"member": "Xe", "note": "In 5 of 5 cells, r²SCAN+rVV10 gives -0.26, -0.32, -0.25, -0.25 and -0.30.", "r²SCAN+rVV10": -0.26, "rev-vdW-DF2": -0.26, "PBE0-D3(BJ)": -0.31, "r²SCAN": -0.06}, {"member": "H₂", "note": "In 5 of 5 cells, r²SCAN+rVV10 gives -0.10, -0.10, -0.08, -0.08 and -0.09.", "r²SCAN+rVV10": -0.09, "rev-vdW-DF2": -0.1, "PBE0-D3(BJ)": -0.12, "r²SCAN": -0.03}, {"member": "HF", "note": "In 5 of 5 cells, r²SCAN+rVV10 gives -0.51, -0.53, -0.51, -0.55 and -0.51.", "r²SCAN+rVV10": -0.51, "rev-vdW-DF2": -0.48, "PBE0-D3(BJ)": -0.46, "r²SCAN": -0.43}, {"member": "H₂O", "note": "In 5 of 5 cells, r²SCAN+rVV10 gives -0.50, -0.53, -0.48, -0.44 and -0.46.", "r²SCAN+rVV10": -0.48, "rev-vdW-DF2": -0.45, "PBE0-D3(BJ)": -0.44, "r²SCAN": -0.36}, {"member": "NH₃", "note": "In 5 of 5 cells, r²SCAN+rVV10 gives -0.38, -0.44, -0.38, -0.35 and -0.41.", "r²SCAN+rVV10": -0.38, "rev-vdW-DF2": -0.36, "PBE0-D3(BJ)": -0.38, "r²SCAN": -0.22}, {"member": "CH₄", "note": "In 5 of 5 cells, r²SCAN+rVV10 gives -0.25, -0.27, -0.23, -0.23 and -0.26.", "r²SCAN+rVV10": -0.25, "rev-vdW-DF2": -0.25, "PBE0-D3(BJ)": -0.27, "r²SCAN": -0.08}, {"member": "CO", "note": "In 5 of 5 cells, r²SCAN+rVV10 gives -0.24, -0.28, -0.21, -0.22 and -0.23.", "r²SCAN+rVV10": -0.23, "rev-vdW-DF2": -0.22, "PBE0-D3(BJ)": -0.25, "r²SCAN": -0.07}, {"member": "N₂", "note": "In 5 of 5 cells, r²SCAN+rVV10 gives -0.21, -0.24, -0.18, -0.19 and -0.20.", "r²SCAN+rVV10": -0.2, "rev-vdW-DF2": -0.2, "PBE0-D3(BJ)": -0.21, "r²SCAN": -0.04}, {"member": "NO", "note": "In 5 of 5 cells, r²SCAN+rVV10 gives -0.26, -0.26, -0.23, -0.23 and -0.25.", "r²SCAN+rVV10": -0.25, "rev-vdW-DF2": -0.24, "PBE0-D3(BJ)": -0.2, "r²SCAN": -0.09}, {"member": "O₂", "note": "In 5 of 5 cells, r²SCAN+rVV10 gives -0.24, -0.23, -0.21, -0.19 and -0.22.", "r²SCAN+rVV10": -0.22, "rev-vdW-DF2": -0.19, "PBE0-D3(BJ)": -0.16, "r²SCAN": -0.07}, {"member": "HCl", "note": "In 5 of 5 cells, r²SCAN+rVV10 gives -0.45, -0.42, -0.39, -0.43 and -0.44.", "r²SCAN+rVV10": -0.43, "rev-vdW-DF2": -0.44, "PBE0-D3(BJ)": -0.43, "r²SCAN": -0.27}, {"member": "CO₂", "note": "In 5 of 5 cells, r²SCAN+rVV10 gives -0.45, -0.45, -0.38, -0.39 and -0.41.", "r²SCAN+rVV10": -0.41, "rev-vdW-DF2": -0.34, "PBE0-D3(BJ)": -0.35, "r²SCAN": -0.18}, {"member": "Cl₂", "note": "In 5 of 5 cells, r²SCAN+rVV10 gives -0.43, -0.49, -0.43, -0.46 and -0.49. Doubts: the gas sometimes reacted with the film in the learned potential.", "r²SCAN+rVV10": -0.46, "rev-vdW-DF2": -0.45, "PBE0-D3(BJ)": -0.42, "r²SCAN": -0.2}], "agreement": {"margin": 0.05, "all methods but r²SCAN": {"on_each_member's_sign": {"agree": 16, "disagree": 0, "too_close_to_tell": 1}, "on_each_pair's_order": {"agree": 96, "disagree": 0, "too_close_to_tell": 40}}, "all methods": {"on_each_member's_sign": {"agree": 13, "disagree": 0, "too_close_to_tell": 4}, "on_each_pair's_order": {"agree": 77, "disagree": 0, "too_close_to_tell": 59}}, "rev-vdW-DF2 against r²SCAN+rVV10": {"on_each_member's_sign": {"agree": 16, "disagree": 0, "too_close_to_tell": 1}, "on_each_pair's_order": {"agree": 99, "disagree": 0, "too_close_to_tell": 37}, "mean_difference": 0.0118, "mean_absolute_difference_as_percent_of_the_mean_size": 5.9, "mean_absolute_difference_in_changes_between_members_as_percent_of_their_mean_size": 13.9}, "PBE0-D3(BJ) against r²SCAN+rVV10": {"on_each_member's_sign": {"agree": 16, "disagree": 0, "too_close_to_tell": 1}, "on_each_pair's_order": {"agree": 96, "disagree": 0, "too_close_to_tell": 40}, "mean_difference": 0.0118, "mean_absolute_difference_as_percent_of_the_mean_size": 10.6, "mean_absolute_difference_in_changes_between_members_as_percent_of_their_mean_size": 24.3}, "r²SCAN against r²SCAN+rVV10": {"on_each_member's_sign": {"agree": 13, "disagree": 0, "too_close_to_tell": 4}, "on_each_pair's_order": {"agree": 79, "disagree": 0, "too_close_to_tell": 57}, "mean_difference": 0.144, "mean_absolute_difference_as_percent_of_the_mean_size": 51.7, "mean_absolute_difference_in_changes_between_members_as_percent_of_their_mean_size": 40.7}}}, {"quantity": "the barrier to permeation, which is the highest energy on the lowest endless path minus the free gas's, in eV", "methods_and_checks": ["Plane-wave PAW DFT in VASP 6.6.1, at Γ, as medians over up to five periodic amorphous cells of about 100 to 150 atoms, each with one whole, neutral molecule or atom of the gas. The cells were quenched by a learned potential, or built by bond switching with an assumed chemistry, and then relaxed by DFT. A learned potential proposed the sites and paths, with N₂ standing in for O₂ and NO, and r²SCAN+rVV10 converged those that decide. The other methods are single points at its structures, and r²SCAN alone lacks long-range dispersion. There is no zero-point or thermal term. Only the whole gas is followed. One that reacts with a film may be held more tightly, or pass through in another form, which these values leave out. r²SCAN+rVV10's medians, with zero-point energy, were compared with measurements by marks that were set beforehand. Plain, melt-quenched amorphous SiO₂ passes, against silica glass. For He, Ne, H₂, O₂, Ar and N₂ the barriers to diffusion are off by 0.11 eV (14%) on average, and the permeabilities, at 200 to 1,000 °C, by a factor of 5. With Kr too, the permeabilities' activation energies are off by 0.16 eV (19%). Ar's barriers are too high, and O₂'s and N₂'s too low. SiO₂ of ordinary density that was built by bond switching is too open: its permeabilities are about 30 times too high, and their activation energies just miss their mark of 25%. A looser set of four barriers to diffusion, whose real films may differ from these cells, is off by 44%, and misses its mark of 35%. He's in amorphous ZrSiO₄ is within 1%, and water's is too low by under 10% in SiO₂ and by about a quarter in porous SiCOH, but H₂'s in hydrogenated carbon is six times too high. Against membranes that probably have pores or defects, with no mark, the activation energies of He and H₂ in SiC:H are six to eight times too high, and in the most methylated SiCOH, He's is about 20% too high and CO₂'s a third of the measured one. So a deposited film may pass a gas far more easily than these cells do. No other member was checked."], "members": [{"member": "He", "note": "In 5 of 5 cells, r²SCAN+rVV10 gives -0.01, -0.01, -0.01, -0.01 and -0.02.", "r²SCAN+rVV10": -0.01, "rev-vdW-DF2": -0.02, "PBE0-D3(BJ)": -0.02, "r²SCAN": 0.0}, {"member": "Ne", "note": "In 5 of 5 cells, r²SCAN+rVV10 gives -0.04, -0.06, -0.05, -0.04 and -0.08. Doubts: a relaxation failed; a lower path may have been missed.", "r²SCAN+rVV10": -0.05, "rev-vdW-DF2": -0.04, "PBE0-D3(BJ)": -0.04, "r²SCAN": -0.02}, {"member": "Ar", "note": "In 5 of 5 cells, r²SCAN+rVV10 gives -0.11, -0.10, -0.09, -0.10 and -0.12.", "r²SCAN+rVV10": -0.1, "rev-vdW-DF2": -0.09, "PBE0-D3(BJ)": -0.1, "r²SCAN": -0.02}, {"member": "Kr", "note": "In 5 of 5 cells, r²SCAN+rVV10 gives -0.12, -0.10, -0.11, -0.11 and -0.14. Doubts: a relaxation failed; a lower path may have been missed.", "r²SCAN+rVV10": -0.11, "rev-vdW-DF2": -0.1, "PBE0-D3(BJ)": -0.13, "r²SCAN": 0.05}, {"member": "Xe", "note": "In 5 of 5 cells, r²SCAN+rVV10 gives -0.04, -0.07, -0.15, -0.11 and -0.07. Doubts: a lower path may have been missed; a cell's value may be too low.", "r²SCAN+rVV10": -0.07, "rev-vdW-DF2": -0.05, "PBE0-D3(BJ)": -0.13, "r²SCAN": 0.1}, {"member": "H₂", "note": "In 5 of 5 cells, r²SCAN+rVV10 gives -0.04, -0.04, -0.04, 0.01 and -0.06. Doubts: a lower path may have been missed; a cell's value may be too low.", "r²SCAN+rVV10": -0.04, "rev-vdW-DF2": -0.06, "PBE0-D3(BJ)": -0.07, "r²SCAN": 0.0}, {"member": "HF", "note": "In 5 of 5 cells, r²SCAN+rVV10 gives -0.28, -0.24, -0.24, -0.19 and -0.28. Doubts: a lower path may have been missed; a cell's value may be too low.", "r²SCAN+rVV10": -0.24, "rev-vdW-DF2": -0.19, "PBE0-D3(BJ)": -0.18, "r²SCAN": -0.15}, {"member": "H₂O", "note": "In 5 of 5 cells, r²SCAN+rVV10 gives -0.20, -0.26, -0.26, -0.24 and -0.33. Doubts: a cell's value may be too low; a lower path may have been missed.", "r²SCAN+rVV10": -0.26, "rev-vdW-DF2": -0.23, "PBE0-D3(BJ)": -0.24, "r²SCAN": -0.15}, {"member": "NH₃", "note": "In 5 of 5 cells, r²SCAN+rVV10 gives -0.16, -0.24, -0.22, -0.16 and -0.27. Doubts: a relaxation failed; a cell's value may be too low; a lower path may have been missed.", "r²SCAN+rVV10": -0.22, "rev-vdW-DF2": -0.21, "PBE0-D3(BJ)": -0.23, "r²SCAN": -0.12}, {"member": "CH₄", "note": "In 5 of 5 cells, r²SCAN+rVV10 gives -0.14, -0.14, -0.14, -0.11 and -0.15. Doubts: a lower path may have been missed; a cell's value may be too low; a relaxation failed.", "r²SCAN+rVV10": -0.14, "rev-vdW-DF2": -0.11, "PBE0-D3(BJ)": -0.16, "r²SCAN": 0.0}, {"member": "CO", "note": "In 5 of 5 cells, r²SCAN+rVV10 gives -0.13, -0.14, -0.12, -0.11 and -0.15. Doubts: a relaxation failed; a lower path may have been missed.", "r²SCAN+rVV10": -0.13, "rev-vdW-DF2": -0.12, "PBE0-D3(BJ)": -0.15, "r²SCAN": -0.03}, {"member": "N₂", "note": "In 5 of 5 cells, r²SCAN+rVV10 gives -0.12, -0.12, -0.12, -0.11 and -0.16. Doubts: a lower path may have been missed; a relaxation failed.", "r²SCAN+rVV10": -0.12, "rev-vdW-DF2": -0.11, "PBE0-D3(BJ)": -0.13, "r²SCAN": -0.02}, {"member": "NO", "note": "In 5 of 5 cells, r²SCAN+rVV10 gives -0.13, -0.12, -0.15, -0.12 and -0.19. Doubts: a lower path may have been missed.", "r²SCAN+rVV10": -0.13, "rev-vdW-DF2": -0.14, "PBE0-D3(BJ)": -0.13, "r²SCAN": -0.04}, {"member": "O₂", "note": "In 5 of 5 cells, r²SCAN+rVV10 gives -0.11, -0.14, -0.12, -0.12 and -0.18. Doubts: a lower path may have been missed.", "r²SCAN+rVV10": -0.12, "rev-vdW-DF2": -0.12, "PBE0-D3(BJ)": -0.12, "r²SCAN": -0.04}, {"member": "HCl", "note": "In 5 of 5 cells, r²SCAN+rVV10 gives -0.22, -0.22, -0.21, -0.20 and -0.25. Doubts: a lower path may have been missed.", "r²SCAN+rVV10": -0.22, "rev-vdW-DF2": -0.22, "PBE0-D3(BJ)": -0.24, "r²SCAN": -0.09}, {"member": "CO₂", "note": "In 5 of 5 cells, r²SCAN+rVV10 gives -0.20, -0.21, -0.18, -0.18 and -0.27. Doubts: a lower path may have been missed; a cell's value may be too low.", "r²SCAN+rVV10": -0.2, "rev-vdW-DF2": -0.16, "PBE0-D3(BJ)": -0.19, "r²SCAN": -0.04}, {"member": "Cl₂", "note": "In 5 of 5 cells, r²SCAN+rVV10 gives -0.27, -0.23, -0.31, -0.24 and -0.31. Doubts: the gas sometimes reacted with the film in the learned potential; a relaxation failed; a cell's value may be too low; a lower path may have been missed; a cell's highest top wasn't reached.", "r²SCAN+rVV10": -0.27, "rev-vdW-DF2": -0.25, "PBE0-D3(BJ)": -0.26, "r²SCAN": -0.07}], "agreement": {"margin": 0.05, "all methods but r²SCAN": {"on_each_member's_sign": {"agree": 13, "disagree": 0, "too_close_to_tell": 4}, "on_each_pair's_order": {"agree": 71, "disagree": 0, "too_close_to_tell": 65}}, "all methods": {"on_each_member's_sign": {"agree": 5, "disagree": 1, "too_close_to_tell": 11}, "on_each_pair's_order": {"agree": 43, "disagree": 6, "too_close_to_tell": 87}}, "rev-vdW-DF2 against r²SCAN+rVV10": {"on_each_member's_sign": {"agree": 13, "disagree": 0, "too_close_to_tell": 4}, "on_each_pair's_order": {"agree": 81, "disagree": 0, "too_close_to_tell": 55}, "mean_difference": 0.0124, "mean_absolute_difference_as_percent_of_the_mean_size": 11.9, "mean_absolute_difference_in_changes_between_members_as_percent_of_their_mean_size": 22.3}, "PBE0-D3(BJ) against r²SCAN+rVV10": {"on_each_member's_sign": {"agree": 14, "disagree": 0, "too_close_to_tell": 3}, "on_each_pair's_order": {"agree": 78, "disagree": 0, "too_close_to_tell": 58}, "mean_difference": -0.00529, "mean_absolute_difference_as_percent_of_the_mean_size": 12.8, "mean_absolute_difference_in_changes_between_members_as_percent_of_their_mean_size": 29.3}, "r²SCAN against r²SCAN+rVV10": {"on_each_member's_sign": {"agree": 5, "disagree": 1, "too_close_to_tell": 11}, "on_each_pair's_order": {"agree": 53, "disagree": 2, "too_close_to_tell": 81}, "mean_difference": 0.105, "mean_absolute_difference_as_percent_of_the_mean_size": 73.7, "mean_absolute_difference_in_changes_between_members_as_percent_of_their_mean_size": 63.7}}}, {"quantity": "the barrier to diffusion, which is the highest energy on the lowest endless path minus the lowest site's, in eV", "methods_and_checks": ["Plane-wave PAW DFT in VASP 6.6.1, at Γ, as medians over up to five periodic amorphous cells of about 100 to 150 atoms, each with one whole, neutral molecule or atom of the gas. The cells were quenched by a learned potential, or built by bond switching with an assumed chemistry, and then relaxed by DFT. A learned potential proposed the sites and paths, with N₂ standing in for O₂ and NO, and r²SCAN+rVV10 converged those that decide. The other methods are single points at its structures, and r²SCAN alone lacks long-range dispersion. There is no zero-point or thermal term. Only the whole gas is followed. One that reacts with a film may be held more tightly, or pass through in another form, which these values leave out. r²SCAN+rVV10's medians, with zero-point energy, were compared with measurements by marks that were set beforehand. Plain, melt-quenched amorphous SiO₂ passes, against silica glass. For He, Ne, H₂, O₂, Ar and N₂ the barriers to diffusion are off by 0.11 eV (14%) on average, and the permeabilities, at 200 to 1,000 °C, by a factor of 5. With Kr too, the permeabilities' activation energies are off by 0.16 eV (19%). Ar's barriers are too high, and O₂'s and N₂'s too low. SiO₂ of ordinary density that was built by bond switching is too open: its permeabilities are about 30 times too high, and their activation energies just miss their mark of 25%. A looser set of four barriers to diffusion, whose real films may differ from these cells, is off by 44%, and misses its mark of 35%. He's in amorphous ZrSiO₄ is within 1%, and water's is too low by under 10% in SiO₂ and by about a quarter in porous SiCOH, but H₂'s in hydrogenated carbon is six times too high. Against membranes that probably have pores or defects, with no mark, the activation energies of He and H₂ in SiC:H are six to eight times too high, and in the most methylated SiCOH, He's is about 20% too high and CO₂'s a third of the measured one. So a deposited film may pass a gas far more easily than these cells do. No other member was checked."], "members": [{"member": "He", "note": "In 5 of 5 cells, r²SCAN+rVV10 gives 0.02, 0.02, 0.02, 0.02 and 0.01.", "r²SCAN+rVV10": 0.02, "rev-vdW-DF2": 0.02, "PBE0-D3(BJ)": 0.01, "r²SCAN": 0.0}, {"member": "Ne", "note": "In 5 of 5 cells, r²SCAN+rVV10 gives 0.09, 0.05, 0.07, 0.07 and 0.03. Doubts: a relaxation failed; a lower path may have been missed.", "r²SCAN+rVV10": 0.07, "rev-vdW-DF2": 0.03, "PBE0-D3(BJ)": 0.02, "r²SCAN": 0.03}, {"member": "Ar", "note": "In 5 of 5 cells, r²SCAN+rVV10 gives 0.08, 0.10, 0.08, 0.08 and 0.08.", "r²SCAN+rVV10": 0.08, "rev-vdW-DF2": 0.09, "PBE0-D3(BJ)": 0.07, "r²SCAN": 0.03}, {"member": "Kr", "note": "In 5 of 5 cells, r²SCAN+rVV10 gives 0.10, 0.15, 0.09, 0.11 and 0.11. Doubts: a relaxation failed; a lower path may have been missed.", "r²SCAN+rVV10": 0.11, "rev-vdW-DF2": 0.15, "PBE0-D3(BJ)": 0.12, "r²SCAN": 0.1}, {"member": "Xe", "note": "In 5 of 5 cells, r²SCAN+rVV10 gives 0.22, 0.25, 0.09, 0.14 and 0.24. Doubts: a lower path may have been missed; a cell's value may be too low.", "r²SCAN+rVV10": 0.22, "rev-vdW-DF2": 0.25, "PBE0-D3(BJ)": 0.21, "r²SCAN": 0.2}, {"member": "H₂", "note": "In 5 of 5 cells, r²SCAN+rVV10 gives 0.06, 0.06, 0.04, 0.09 and 0.03. Doubts: a lower path may have been missed; a cell's value may be too low.", "r²SCAN+rVV10": 0.06, "rev-vdW-DF2": 0.04, "PBE0-D3(BJ)": 0.05, "r²SCAN": 0.03}, {"member": "HF", "note": "In 5 of 5 cells, r²SCAN+rVV10 gives 0.23, 0.29, 0.28, 0.36 and 0.23. Doubts: a lower path may have been missed; a cell's value may be too low.", "r²SCAN+rVV10": 0.28, "rev-vdW-DF2": 0.29, "PBE0-D3(BJ)": 0.29, "r²SCAN": 0.27}, {"member": "H₂O", "note": "In 5 of 5 cells, r²SCAN+rVV10 gives 0.31, 0.27, 0.22, 0.20 and 0.13. Doubts: a cell's value may be too low; a lower path may have been missed.", "r²SCAN+rVV10": 0.22, "rev-vdW-DF2": 0.22, "PBE0-D3(BJ)": 0.2, "r²SCAN": 0.19}, {"member": "NH₃", "note": "In 5 of 5 cells, r²SCAN+rVV10 gives 0.22, 0.20, 0.15, 0.19 and 0.14. Doubts: a relaxation failed; a cell's value may be too low; a lower path may have been missed.", "r²SCAN+rVV10": 0.19, "rev-vdW-DF2": 0.21, "PBE0-D3(BJ)": 0.17, "r²SCAN": 0.17}, {"member": "CH₄", "note": "In 5 of 5 cells, r²SCAN+rVV10 gives 0.11, 0.13, 0.08, 0.12 and 0.11. Doubts: a lower path may have been missed; a cell's value may be too low; a relaxation failed.", "r²SCAN+rVV10": 0.11, "rev-vdW-DF2": 0.14, "PBE0-D3(BJ)": 0.11, "r²SCAN": 0.08}, {"member": "CO", "note": "In 5 of 5 cells, r²SCAN+rVV10 gives 0.11, 0.14, 0.08, 0.12 and 0.08. Doubts: a relaxation failed; a lower path may have been missed.", "r²SCAN+rVV10": 0.11, "rev-vdW-DF2": 0.1, "PBE0-D3(BJ)": 0.09, "r²SCAN": 0.04}, {"member": "N₂", "note": "In 5 of 5 cells, r²SCAN+rVV10 gives 0.08, 0.12, 0.06, 0.08 and 0.05. Doubts: a lower path may have been missed; a relaxation failed.", "r²SCAN+rVV10": 0.08, "rev-vdW-DF2": 0.08, "PBE0-D3(BJ)": 0.08, "r²SCAN": 0.02}, {"member": "NO", "note": "In 5 of 5 cells, r²SCAN+rVV10 gives 0.14, 0.14, 0.09, 0.12 and 0.06. Doubts: a lower path may have been missed.", "r²SCAN+rVV10": 0.12, "rev-vdW-DF2": 0.1, "PBE0-D3(BJ)": 0.07, "r²SCAN": 0.06}, {"member": "O₂", "note": "In 5 of 5 cells, r²SCAN+rVV10 gives 0.13, 0.10, 0.08, 0.08 and 0.04. Doubts: a lower path may have been missed.", "r²SCAN+rVV10": 0.08, "rev-vdW-DF2": 0.07, "PBE0-D3(BJ)": 0.05, "r²SCAN": 0.03}, {"member": "HCl", "note": "In 5 of 5 cells, r²SCAN+rVV10 gives 0.24, 0.20, 0.18, 0.24 and 0.18. Doubts: a lower path may have been missed.", "r²SCAN+rVV10": 0.2, "rev-vdW-DF2": 0.21, "PBE0-D3(BJ)": 0.19, "r²SCAN": 0.17}, {"member": "CO₂", "note": "In 5 of 5 cells, r²SCAN+rVV10 gives 0.24, 0.24, 0.20, 0.21 and 0.14. Doubts: a lower path may have been missed; a cell's value may be too low.", "r²SCAN+rVV10": 0.21, "rev-vdW-DF2": 0.2, "PBE0-D3(BJ)": 0.16, "r²SCAN": 0.14}, {"member": "Cl₂", "note": "In 5 of 5 cells, r²SCAN+rVV10 gives 0.16, 0.26, 0.12, 0.21 and 0.18. Doubts: the gas sometimes reacted with the film in the learned potential; a relaxation failed; a cell's value may be too low; a lower path may have been missed; a cell's highest top wasn't reached.", "r²SCAN+rVV10": 0.18, "rev-vdW-DF2": 0.18, "PBE0-D3(BJ)": 0.17, "r²SCAN": 0.15}], "agreement": {"margin": 0.05, "all methods but r²SCAN": {"on_each_member's_sign": {"agree": 13, "disagree": 0, "too_close_to_tell": 4}, "on_each_pair's_order": {"agree": 76, "disagree": 0, "too_close_to_tell": 60}}, "all methods": {"on_each_member's_sign": {"agree": 10, "disagree": 0, "too_close_to_tell": 7}, "on_each_pair's_order": {"agree": 73, "disagree": 0, "too_close_to_tell": 63}}, "rev-vdW-DF2 against r²SCAN+rVV10": {"on_each_member's_sign": {"agree": 14, "disagree": 0, "too_close_to_tell": 3}, "on_each_pair's_order": {"agree": 79, "disagree": 0, "too_close_to_tell": 57}, "mean_difference": 0.00235, "mean_absolute_difference_as_percent_of_the_mean_size": 11.1, "mean_absolute_difference_in_changes_between_members_as_percent_of_their_mean_size": 28.0}, "PBE0-D3(BJ) against r²SCAN+rVV10": {"on_each_member's_sign": {"agree": 13, "disagree": 0, "too_close_to_tell": 4}, "on_each_pair's_order": {"agree": 78, "disagree": 0, "too_close_to_tell": 58}, "mean_difference": -0.0165, "mean_absolute_difference_as_percent_of_the_mean_size": 13.7, "mean_absolute_difference_in_changes_between_members_as_percent_of_their_mean_size": 25.2}, "r²SCAN against r²SCAN+rVV10": {"on_each_member's_sign": {"agree": 10, "disagree": 0, "too_close_to_tell": 7}, "on_each_pair's_order": {"agree": 77, "disagree": 0, "too_close_to_tell": 59}, "mean_difference": -0.0371, "mean_absolute_difference_as_percent_of_the_mean_size": 26.9, "mean_absolute_difference_in_changes_between_members_as_percent_of_their_mean_size": 27.0}}}]}